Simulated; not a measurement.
{"material": "amorphous SiO₂/largely crystalline HfO₂ with an oxide layer of Ta, at 3.6×10¹⁴ cations/cm²", "family": "thinner and thicker dipole layers between amorphous silica and largely crystalline hafnia", "design": {"dopant": "Ta", "codopant": null, "share": 50, "cations": 4}, "added_cations_1e14_per_cm2": {"Ta": 3.63}, "method": "Learned potentials made this structure. NEP89 quenched the two films, and PET-MAD relaxed them, and then, with every mass set to 25 u, melted the middle of the stack at 5000 K, held it at 3200 K for 4.5 ps, cooled it to 1400 K in 9 ps and then to 100 K, and relaxed it. r²SCAN at 500 eV (PAW, Γ point, dipole correction) then relaxed it for up to 12 steps, towards 0.12 eV/Å. Atoms tagged 0 stayed where the potentials put them, and those tagged 2 moved as one body. The undoped stacks' and crystalline oxides' values were calculated beforehand in the DFT code, with the same PAW files. A threshold shift is the vacuum step of a blank, which is the same stack with a layer of HfO₂, less this stack's. The blank's layer has as many cations as this one. What HSE06 adds to the blank is taken from a blank with eight. No cell was tested for whether bonds still join the silica to the hafnia.", "check_against_measurements": "At this dose the method failed its check. With La, Al and Y, mean shifts from the blank were 0.165 V off, where predicting no shift gives 0.166, though the three came out in the measured order. From the stack with no layer, which wasn't the check's zero, they were 0.05 V off. The measured values were interpolated or scaled from other doses, and the other elements and quantities are unchecked at this one. Measured with Ta alone, in other stacks: about +0.1 V from a cap of unknown dose (Sato et al., VLSI Symposium 2008).", "limits": "There is no silicon channel, gate metal or fixed charge, and the layer was put at the interface by hand. The potentials have no explicit long-range electrostatics. PET-MAD's energies favour large dipoles more than r²SCAN's do, so it probably exaggerates differences between layers. The slab's free faces can set its gap. The melt's height is fixed by an assumed volume for each oxide, which the added thickness mostly repeats.", "note": "This is one small glass. Its step scatters from glass to glass by 0.6 to 1.2 V, depending on the layer, so only the mean of many is a prediction. A state's shares are as the DFT code divides it among the atoms, and another division would give other shares.", "zero_of_the_shifts": "The blank only adds HfO₂ to HfO₂, which should shift nothing, yet its vacuum step lies 0.21 ± 0.05 V from that of the stack with no layer, for an unknown cause. So the zero of these shifts is unsure by about that much, and those from the blank were mostly more negative than the measured ones.", "threshold_shift_of_all_cells_V": {"mean": -0.264, "standard_error": 0.068, "cells": 128, "mean_from_the_stack_with_no_layer": -0.051}, "r2SCAN": {"vacuum_step_hafnia_less_silica_eV": -0.761, "slab_gap_eV": 3.56, "highest_filled_state_shares": {"Si": 0.0, "O": 0.95, "Hf": 0.05, "Ta": 0.0}, "lowest_empty_state_shares": {"Si": 0.01, "O": 0.35, "Hf": 0.06, "Ta": 0.58}, "threshold_shift_V": -1.197, "largest_force_left_eV_per_angstrom": 0.097, "dopants": {"Ta": {"effective_coordination_number": 4.63, "oxygen_bond_angstrom": 1.916, "share_of_its_oxygens_on_Si": 0.22, "share_of_its_oxygens_on_Hf": 0.78}}, "Si_O_Si_bridges": 44, "oxygens_on_one_Si": 8, "O_O_bonds": 0}, "structure_from_the_learned_potentials": {"cell_angstrom": [10.5, 10.5, 28.0], "elements": "Si Si Si O Si O Si O O O O Si Si Si Si O O Si O Si Si O O Si O Si O O Si O O Si O Si O Si Si O Si Si Si O O O O O O O O Si O O O O Si O O O O O O O O O O O O O O O O O O Hf Hf O O O O O O O O O Hf O O O O O O O O Hf O O O Hf O Hf O O Hf O Hf Hf Hf O O O Hf O O Hf Hf O O Hf O O Hf Hf O O O Hf Hf O O Hf Hf O Hf O O O O Hf Hf O O Hf O O O O Ta O O O Ta Ta O O O Ta O O", "tags": "10111100011101110101110110100110100001000111000001010100100100000101011121111211211122212221211122121122112222222211222211212111121121211212122111111111111111", "positions_angstrom": [[2.916, 7.072, 11.142], [4.583, 10.281, 6.131], [5.63, 6.179, 11.086], [2.118, 3.689, 12.983], [0.842, 9.198, 11.368], [8.346, 3.8, 10.068], [7.96, 3.932, 8.517], [3.571, 0.845, 5.374], [2.392, 4.998, 7.636], [1.851, 6.006, 11.76], [5.918, 6.912, 9.676], [8.476, 6.262, 11.978], [2.43, 1.911, 5.89], [3.622, 0.956, 11.6], [4.416, 3.382, 10.314], [3.191, 0.725, 10.019], [4.439, 0.126, 7.734], [1.822, 4.371, 11.548], [9.932, 1.533, 7.39], [9.352, 3.68, 11.317], [9.282, 0.743, 11.296], [2.04, 6.836, 14.422], [4.771, 2.489, 8.912], [4.69, 0.182, 14.082], [5.399, 4.607, 10.688], [3.667, 1.329, 8.536], [3.192, 6.602, 9.63], [2.744, 3.464, 5.462], [8.448, 7.494, 6.688], [9.322, 7.138, 13.007], [1.689, 1.637, 15.388], [3.612, 7.319, 6.418], [2.349, 8.601, 11.119], [7.721, 10.218, 5.95], [0.664, 5.128, 5.77], [2.115, 6.365, 8.467], [6.062, 6.389, 8.157], [7.134, 9.376, 17.58], [2.249, 4.91, 6.011], [8.604, 1.15, 8.243], [9.87, 1.815, 5.786], [2.878, 3.938, 10.374], [10.371, 8.451, 10.345], [8.824, 6.49, 10.379], [9.361, 3.34, 5.448], [0.924, 1.578, 5.321], [7.606, 2.42, 8.058], [9.434, 7.773, 7.966], [8.337, 8.736, 5.648], [9.896, 7.234, 9.417], [4.711, 6.505, 7.297], [4.454, 2.354, 11.57], [7.852, 10.403, 7.562], [0.317, 0.219, 11.182], [9.651, 4.77, 6.192], [9.295, 4.494, 7.765], [0.656, 6.282, 9.116], [6.132, 10.405, 5.605], [3.072, 6.178, 5.362], [8.843, 4.737, 12.406], [4.128, 8.732, 5.832], [7.008, 7.414, 7.382], [8.808, 6.131, 5.858], [6.715, 4.896, 8.146], [2.352, 7.602, 7.428], [2.313, 0.943, 12.624], [8.712, 0.802, 5.206], [4.359, 6.87, 11.848], [2.51, 1.845, 7.518], [8.764, 0.792, 9.785], [6.867, 6.414, 12.09], [0.39, 3.962, 10.937], [8.725, 1.681, 22.72], [3.402, 6.788, 18.717], [8.457, 10.414, 18.639], [4.882, 3.478, 17.082], [4.286, 6.185, 16.977], [8.695, 3.432, 20.766], [7.362, 3.764, 16.821], [2.297, 1.992, 18.204], [1.041, 8.667, 22.794], [4.24, 8.645, 18.986], [6.107, 9.997, 14.524], [4.765, 5.188, 19.13], [4.85, 5.169, 21.25], [8.729, 8.673, 22.73], [8.692, 10.42, 20.774], [9.815, 8.839, 19.067], [5.97, 3.422, 20.954], [3.48, 1.674, 22.732], [8.698, 6.931, 20.764], [4.645, 1.719, 19.213], [0.725, 6.926, 20.964], [3.566, 3.418, 18.686], [1.705, 7.231, 17.823], [10.007, 5.026, 18.973], [3.481, 8.664, 22.72], [7.439, 6.922, 22.346], [4.581, 1.757, 14.613], [10.105, 5.177, 21.251], [10.056, 0.628, 14.22], [10.287, 6.816, 16.264], [7.434, 3.427, 22.346], [3.446, 6.903, 20.772], [0.182, 7.533, 14.404], [3.616, 0.065, 18.52], [10.105, 8.672, 21.263], [3.44, 10.426, 20.775], [3.441, 3.414, 20.766], [3.479, 5.16, 22.726], [10.106, 1.675, 21.258], [1.039, 1.675, 22.788], [1.036, 5.175, 22.784], [7.437, 10.424, 22.354], [6.623, 8.434, 15.935], [8.396, 8.878, 14.999], [0.718, 3.425, 20.968], [2.19, 10.42, 22.363], [6.29, 8.67, 22.778], [0.719, 10.422, 20.98], [8.684, 3.492, 18.557], [3.035, 3.232, 14.647], [6.284, 5.173, 22.775], [1.758, 10.102, 17.818], [8.726, 5.181, 22.717], [0.722, 5.236, 17.369], [6.151, 1.855, 16.689], [7.398, 1.661, 18.275], [7.293, 4.96, 18.995], [2.189, 6.917, 22.357], [0.384, 8.697, 17.405], [2.229, 4.95, 18.693], [4.849, 1.674, 21.256], [0.755, 9.037, 12.989], [6.287, 1.68, 22.779], [9.899, 1.685, 19.068], [0.859, 9.174, 15.422], [4.857, 8.668, 21.253], [0.59, 1.528, 17.309], [5.965, 10.424, 20.969], [9.728, 0.017, 17.055], [2.189, 3.421, 22.355], [5.971, 6.919, 20.955], [4.946, 7.637, 14.945], [3.295, 9.968, 14.596], [8.278, 10.423, 12.297], [3.701, 6.301, 15.145], [6.901, 6.589, 16.642], [10.264, 3.37, 17.048], [4.645, 0.004, 12.434], [1.523, 0.1, 14.209], [6.2, 5.097, 17.541], [4.353, 4.779, 14.34], [7.546, 1.465, 15.262], [2.215, 4.538, 15.95], [8.286, 0.108, 14.22], [9.259, 2.214, 11.949], [4.84, 0.369, 17.007]]}, "structure_after_r2SCAN": {"cell_angstrom": [10.5, 10.5, 28.0], "elements": "Si Si Si O Si O Si O O O O Si Si Si Si O O Si O Si Si O O Si O Si O O Si O O Si O Si O Si Si O Si Si Si O O O O O O O O Si O O O O Si O O O O O O O O O O O O O O O O O O Hf Hf O O O O O O O O O Hf O O O O O O O O Hf O O O Hf O Hf O O Hf O Hf Hf Hf O O O Hf O O Hf Hf O O Hf O O Hf Hf O O O Hf Hf O O Hf Hf O Hf O O O O Hf Hf O O Hf O O O O Ta O O O Ta Ta O O O Ta O O", "tags": "10111100011101110101110110100110100001000111000001010100100100000101011121111211211122212221211122121122112222222211222211212111121121211212122111111111111111", "positions_angstrom": [[2.959, 7.04, 11.111], [4.583, 10.281, 6.131], [5.682, 6.167, 11.091], [2.167, 3.654, 12.934], [0.931, 9.192, 11.294], [8.363, 3.78, 10.06], [7.96, 3.932, 8.517], [3.571, 0.845, 5.374], [2.392, 4.998, 7.636], [1.87, 5.998, 11.739], [5.933, 6.908, 9.678], [8.531, 6.23, 11.971], [2.43, 1.911, 5.89], [3.757, 0.908, 11.553], [4.452, 3.382, 10.31], [3.246, 0.697, 10.003], [4.439, 0.126, 7.734], [1.849, 4.356, 11.521], [9.932, 1.533, 7.39], [9.381, 3.658, 11.3], [9.402, 0.717, 11.253], [2.301, 6.772, 14.317], [4.771, 2.489, 8.912], [4.916, 0.094, 13.974], [5.446, 4.596, 10.689], [3.667, 1.329, 8.536], [3.221, 6.542, 9.609], [2.744, 3.464, 5.462], [8.448, 7.494, 6.688], [9.458, 7.074, 12.952], [1.96, 1.542, 15.31], [3.612, 7.319, 6.418], [2.42, 8.576, 11.005], [7.721, 10.218, 5.95], [0.664, 5.128, 5.77], [2.115, 6.365, 8.467], [6.062, 6.389, 8.157], [7.422, 9.273, 17.49], [2.249, 4.91, 6.011], [8.604, 1.15, 8.243], [9.87, 1.815, 5.786], [2.916, 3.928, 10.36], [10.39, 8.465, 10.328], [8.846, 6.469, 10.365], [9.361, 3.34, 5.448], [0.924, 1.578, 5.321], [7.606, 2.42, 8.058], [9.434, 7.773, 7.966], [8.337, 8.736, 5.648], [9.902, 7.239, 9.417], [4.711, 6.505, 7.297], [4.515, 2.347, 11.558], [7.852, 10.403, 7.562], [0.448, 0.229, 11.111], [9.651, 4.77, 6.192], [9.295, 4.494, 7.765], [0.665, 6.293, 9.117], [6.132, 10.405, 5.605], [3.072, 6.178, 5.362], [8.85, 4.694, 12.395], [4.128, 8.732, 5.832], [7.008, 7.414, 7.382], [8.808, 6.131, 5.858], [6.715, 4.896, 8.146], [2.352, 7.602, 7.428], [2.471, 0.88, 12.58], [8.712, 0.802, 5.206], [4.389, 6.834, 11.842], [2.51, 1.845, 7.518], [8.826, 0.768, 9.765], [6.922, 6.413, 12.09], [0.411, 3.971, 10.909], [9.037, 1.598, 22.569], [3.698, 6.704, 18.566], [8.752, 10.323, 18.511], [5.164, 3.408, 16.933], [4.555, 6.11, 16.815], [9.006, 3.348, 20.614], [7.656, 3.679, 16.687], [2.601, 1.884, 18.102], [1.352, 8.584, 22.642], [4.533, 8.559, 18.834], [6.335, 9.898, 14.385], [5.073, 5.103, 18.971], [5.161, 5.086, 21.099], [9.04, 8.59, 22.578], [9.004, 10.337, 20.622], [10.115, 8.757, 18.94], [6.281, 3.339, 20.802], [3.791, 1.59, 22.581], [9.009, 6.848, 20.613], [4.976, 1.636, 19.034], [1.036, 6.842, 20.813], [3.862, 3.334, 18.544], [1.978, 7.139, 17.728], [10.31, 4.936, 18.834], [3.792, 8.581, 22.569], [7.75, 6.839, 22.195], [4.805, 1.662, 14.505], [10.416, 5.094, 21.1], [10.296, 0.594, 14.156], [10.566, 6.714, 16.142], [7.745, 3.344, 22.195], [3.757, 6.82, 20.621], [0.421, 7.416, 14.283], [3.904, -0.028, 18.38], [10.417, 8.589, 21.112], [3.751, 10.343, 20.624], [3.752, 3.33, 20.615], [3.79, 5.077, 22.575], [10.417, 1.592, 21.107], [1.35, 1.592, 22.637], [1.347, 5.092, 22.633], [7.748, 10.341, 22.203], [6.848, 8.378, 15.835], [8.636, 8.806, 14.944], [1.029, 3.342, 20.816], [2.501, 10.337, 22.212], [6.601, 8.587, 22.626], [1.03, 10.339, 20.829], [8.977, 3.409, 18.413], [3.257, 3.138, 14.487], [6.596, 5.09, 22.624], [2.053, 9.999, 17.669], [9.037, 5.098, 22.566], [1.019, 5.148, 17.246], [6.402, 1.763, 16.629], [7.706, 1.578, 18.162], [7.602, 4.892, 18.85], [2.5, 6.833, 22.206], [0.669, 8.592, 17.285], [2.534, 4.863, 18.553], [5.16, 1.591, 21.105], [0.891, 8.988, 12.906], [6.598, 1.596, 22.628], [10.202, 1.607, 18.939], [1.085, 9.049, 15.304], [5.168, 8.585, 21.102], [0.883, 1.442, 17.217], [6.276, 10.34, 20.818], [10.013, -0.064, 16.934], [2.501, 3.338, 22.204], [6.282, 6.836, 20.804], [5.225, 7.514, 14.771], [3.526, 9.869, 14.486], [8.466, 10.338, 12.255], [3.974, 6.195, 14.979], [7.171, 6.522, 16.495], [10.556, 3.279, 16.922], [4.827, -0.041, 12.317], [1.739, 0.004, 14.155], [6.508, 5.018, 17.395], [4.573, 4.662, 14.137], [7.76, 1.377, 15.19], [2.509, 4.429, 15.824], [8.534, 0.034, 14.172], [9.337, 2.181, 11.915], [5.139, 0.209, 16.859]]}, "run_times": ["melt and quench of 2 cells with the learned potential PET-MAD, 64 runs (158 atoms): 1,997 to 5,531 s each on 4 vCPUs (AMD EPYC, Intel Xeon).", "r²SCAN relaxation, 128 runs (158 atoms): 118 to 1,079 s each on 16 vCPUs (AMD EPYC, Intel Xeon).", "HSE06 single point, 4 runs (158 atoms): 459 to 984 s each on 16 vCPUs (AMD EPYC, Intel Xeon)."]}